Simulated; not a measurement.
{"formula": "YFe6Co6", "space_group": "Immm", "property": "relaxed structure and formation energy", "method": {"name": "r²SCAN", "program": "dft", "known_error": "On magnetic metals in our tests, it missed measured formation enthalpies by 0.08 eV per atom and volumes by 2% on average. Its competing phases and elements may have used any of our builds. Put on one zero, their energies agreed within 0.13 meV per atom in nine of ten, but about one magnetic run in fifty ended in another state."}, "notes": ["A learned potential took the relaxation's first steps, and DFT finished it. No distortion of lower symmetry was looked for, except any that an order of spins or orbitals brings, so the crystal may be unstable against one.", "The hull is built from a list of measured and predicted phases of these elements, in the same method. Most of those were relaxed by a learned potential and then loosely by DFT, which in a few left the potential's cell as it was.", "In our tests the cohesive energies of 22 transition metals missed by 0.4 eV per atom on average, and a compound carries its elements' errors in proportion.", "The states at the Fermi level are averaged over about 0.1 eV.", "A label such as Fe1 counts that element's sites, in the structure's order.", "The formation energy is relative to hcp Y (ferromagnetic in r²SCAN, unlike the real metal; the moments lower that metal by about 40 meV per Y atom), ferromagnetic bcc Fe and ferromagnetic fcc Co (lower in r²SCAN than its usual form).", "Our list of phases has no other structure of this formula, so none was compared.", "r²SCAN puts the magnetic metals Cr, Fe and Co too low in energy beside many of their compounds, so one that has been made can seem unstable, most of all where that element is among its competing phases. In our tests, the formation energies of CoSb, Co₂P, Zr₂Co, HfCo₂, FeGe, FeSi and Cr₃Si lay about 0.1 to 0.2 eV per atom above measured ones, but those of Pt's alloys with Cr or Fe (CrPt₃, FePt, FePt₃ and Fe₃Pt) lay about as far below.", "r²SCAN can give a metal moments that are too large, or that the real one lacks, and can choose the wrong order."], "structure": {"cell": {"a": 4.691, "b": 8.374, "c": 8.372}, "sites": [["Y", "2a", 0, 0, 0], ["Fe", "4g", 0, 0.3582, 0], ["Fe", "4i", 0, 0, 0.3593], ["Fe", "4j", 0.5, 0, 0.2221], ["Co", "4h", 0, 0.2692, 0.5], ["Co", "8k", 0.25, 0.25, 0.25]], "relaxed_in": "r²SCAN", "before_relaxation": {"source": "a calculated one from the Alexandria database", "space_group": "Immm", "cell": {"a": 4.739, "b": 8.298, "c": 8.345}, "sites": [["Y", "2a", 0, 0, 0], ["Fe", "4g", 0, 0.3573, 0], ["Fe", "4i", 0, 0, 0.358], ["Fe", "4j", 0.5, 0, 0.2226], ["Co", "4h", 0, 0.271, 0.5], ["Co", "8k", 0.25, 0.25, 0.25]]}}, "values": {"formation_energy_eV_per_atom": -0.102, "energy_above_hull_meV_per_atom": 101, "cohesive_energy_eV_per_atom": 4.75, "band_gap_eV": 0.0, "states_at_fermi_level_per_eV_per_atom": 0.64, "unenhanced_sommerfeld_coefficient_mJ_per_K2_per_mol_of_atoms": 1.5, "density_g_per_cm3": 7.85, "volume_Å3_per_atom": 12.65, "magnetic_order": "ferromagnetic", "kind_of_order_is_decided_in_this_method": true, "net_moment_μB_per_formula_unit": 26.51, "dimensions_of_bonding": 3, "is_polar": false, "nearest_neighbours_Å": {"Co–Co": 2.35, "Fe–Fe": 2.36, "Fe–Co": 2.41, "Y–Fe": 2.99}, "neighbours": {"Y": "8 Fe (4 at 2.99, 2 at 3.00 and 2 at 3.01 Å) and 12 Co (4 at 3.04 and 8 at 3.18 Å)", "Fe1": "7 Fe (1 at 2.38, 2 at 2.61 and 4 at 2.88 Å), 6 Co (4 at 2.56 and 2 at 2.58 Å) and 1 Y at 3.00 Å", "Fe2": "7 Fe (1 at 2.36, 2 at 2.61 and 4 at 2.88 Å), 6 Co (2 at 2.54 and 4 at 2.57 Å) and 1 Y at 3.01 Å", "Fe3": "6 Co (4 at 2.41 and 2 at 2.68 Å), 4 Fe at 2.61 Å and 2 Y at 2.99 Å [distorted icosahedron]", "Co1": "4 Co at 2.40 Å, 6 Fe (2 at 2.54, 2 at 2.58 and 2 at 2.68 Å) and 2 Y at 3.04 Å [distorted icosahedron]", "Co2": "4 Co (2 at 2.35 and 2 at 2.40 Å), 6 Fe (2 at 2.41, 2 at 2.56 and 2 at 2.57 Å) and 2 Y at 3.18 Å [icosahedron]"}, "lowest_mixture_of_other_formulas": [{"formula": "FeCo", "space_group": "Pm-3m", "share_of_atoms": 0.923, "formation_energy_eV_per_atom": -0.219, "structure_is_from": "the Materials Project"}, {"formula": "Y", "share_of_atoms": 0.077}], "energy_above_that_mixture_meV_per_atom": 101}, "notes_on_the_results": {"notes": ["The relaxed crystal is itself among the listed phases, one from Alexandria."]}, "run_times": {"relaxation_and_ground_state": ["The learned potential PET-OMat, first guess at the structure, which DFT may not use (13 atoms): 11 s on 4 vCPUs (AMD EPYC).", "r²SCAN single point, 2 runs (13 atoms): 19 s (320 k-points, light settings) and 33 s (75 k-points, spin-polarised) on 4 vCPUs (Intel Xeon).", "r²SCAN single point, 39 runs (spin-polarised): from 9 s (13 atoms, 320 k-points, light settings) to 2.9 min (26 atoms, 160 k-points, light settings) on 16 vCPUs, summing to 34 min.", "r²SCAN relaxation, 3 runs (spin-polarised): from 28 s (13 atoms, 256 k-points, 2 steps) to 2.2 min (26 atoms, 128 k-points, 8 steps) on 16 vCPUs (Intel Xeon), summing to 3.5 min.", "r²SCAN single point (26 atoms, 160 k-points, spin-polarised, light settings): 3.2 min on 16 vCPUs (Intel Xeon).", "r²SCAN single point with band energies (13 atoms, 540 k-points, bands at 224 k-points, spin-polarised): 46 s on 16 vCPUs (Intel Xeon).", "Together these used 11 vCPU-hours."]}}